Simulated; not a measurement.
{"material": "amorphous SiO₂/largely crystalline HfO₂ with an oxide layer of Zr, at 10.9×10¹⁴ cations/cm²", "family": "thinner and thicker dipole layers between amorphous silica and largely crystalline hafnia", "design": {"dopant": "Zr", "codopant": null, "share": 50, "cations": 12}, "added_cations_1e14_per_cm2": {"Zr": 10.88}, "method": "Learned potentials made this structure. NEP89 quenched the two films, and PET-MAD relaxed them, and then, with every mass set to 25 u, melted the middle of the stack at 5000 K, held it at 3200 K for 4.5 ps, cooled it to 1400 K in 9 ps and then to 100 K, and relaxed it. r²SCAN at 500 eV (PAW, Γ point, dipole correction) then relaxed it for up to 12 steps, towards 0.12 eV/Å. Atoms tagged 0 stayed where the potentials put them, and those tagged 2 moved as one body. The undoped stacks' and crystalline oxides' values were calculated beforehand in the DFT code, with the same PAW files. A threshold shift is the vacuum step of a blank, which is the same stack with a layer of HfO₂, less this stack's. The blank's layer has as many cations as this one. What HSE06 adds to the blank is taken from a blank with eight. No cell was tested for whether bonds still join the silica to the hafnia.", "check_against_measurements": "At this dose the method failed its check. With La, Al and Y, mean shifts from the blank were 0.37 V off, where predicting no shift gives 0.29, though the three came out in the measured order. From the stack with no layer, which wasn't the check's zero, they were 0.20 V off. The measured values were interpolated or scaled from other doses, and the other elements and quantities are unchecked at this one. No measured shift was compared for Zr.", "limits": "There is no silicon channel, gate metal or fixed charge, and the layer was put at the interface by hand. The potentials have no explicit long-range electrostatics. PET-MAD's energies favour large dipoles more than r²SCAN's do, so it probably exaggerates differences between layers. The slab's free faces can set its gap. The melt's height is fixed by an assumed volume for each oxide, which the added thickness mostly repeats.", "note": "This is one small glass. Its step scatters from glass to glass by 0.6 to 1.2 V, depending on the layer, so only the mean of many is a prediction. A state's shares are as the DFT code divides it among the atoms, and another division would give other shares.", "zero_of_the_shifts": "The blank only adds HfO₂ to HfO₂, which should shift nothing, yet its vacuum step lies 0.41 ± 0.05 V from that of the stack with no layer, for an unknown cause. So the zero of these shifts is unsure by about that much, and those from the blank were mostly more negative than the measured ones. This layer's mean shift is negative from the blank and positive from the stack with no layer, so the calculation doesn't show which way it moves a threshold.", "threshold_shift_of_all_cells_V": {"mean": -0.118, "standard_error": 0.066, "cells": 128, "mean_from_the_stack_with_no_layer": 0.292}, "r2SCAN": {"vacuum_step_hafnia_less_silica_eV": -1.442, "slab_gap_eV": 4.005, "highest_filled_state_shares": {"Si": 0.01, "O": 0.96, "Hf": 0.01, "Zr": 0.02}, "lowest_empty_state_shares": {"Si": 0.0, "O": 0.41, "Hf": 0.58, "Zr": 0.01}, "threshold_shift_V": -0.172, "largest_force_left_eV_per_angstrom": 0.107, "dopants": {"Zr": {"effective_coordination_number": 5.31, "oxygen_bond_angstrom": 2.085, "share_of_its_oxygens_on_Si": 0.35, "share_of_its_oxygens_on_Hf": 0.38}}, "Si_O_Si_bridges": 42, "oxygens_on_one_Si": 12, "O_O_bonds": 0}, "structure_from_the_learned_potentials": {"cell_angstrom": [10.5, 10.5, 30.0], "elements": "Si O Si O O Si Si O Si O O O O Si O Si O O O O Si O Si O O Si Si Si O O O O Si O O Si O O O Si O O O Si O Si O O O O O O O Si Si O O O O O O O Si Si Si O Si O O Si O O Hf Hf Hf Hf Hf O O O Hf Hf O Hf Hf O O O O O O Hf O O O O O O Hf Hf O Hf O O O O O O Hf O O O Hf O Hf O Hf Hf O O O O O Hf O Hf O O O O O Hf Hf O Hf Hf O O O O O O O O O O O Zr Zr O Zr O Zr O Zr Zr O Zr O O O O O O Zr Zr O O O O O O O O Zr Zr Zr O O O", "tags": "111100101001000000000101111000010101001010100010101100110001111111110011222122222111221121121212111112121112121222121121221212121221122121112122111111111111111111111111111111111111", "positions_angstrom": [[7.133, 4.76, 8.852], [4.221, 10.312, 13.794], [7.92, 0.75, 11.827], [9.284, 0.034, 12.284], [0.617, 8.298, 5.504], [5.634, 7.336, 8.184], [4.757, 3.324, 10.515], [6.863, 6.361, 8.634], [9.794, 9.178, 11.537], [8.092, 10.269, 7.58], [0.619, 5.64, 5.639], [4.871, 8.053, 9.421], [3.835, 1.949, 5.013], [0.667, 4.243, 6.469], [4.625, 6.351, 7.358], [8.202, 0.136, 5.985], [4.425, 3.103, 7.255], [7.179, 9.641, 5.174], [0.771, 4.534, 8.068], [8.822, 2.155, 8.214], [4.677, 1.736, 8.093], [5.812, 4.136, 9.571], [8.435, 2.931, 6.847], [2.235, 8.548, 9.453], [5.519, 2.966, 11.904], [2.55, 5.394, 11.353], [3.852, 8.794, 13.128], [1.352, 7.004, 6.1], [7.817, 1.752, 5.863], [5.42, 7.312, 5.012], [9.778, 3.491, 6.147], [10.464, 9.664, 10.117], [3.579, 0.453, 5.656], [6.82, 3.962, 14.369], [2.006, 3.444, 6.037], [3.528, 8.144, 10.334], [9.753, 10.49, 5.505], [1.272, 7.04, 7.733], [1.325, 5.532, 10.283], [5.799, 8.831, 5.578], [3.616, 9.183, 11.569], [2.869, 7.014, 5.551], [2.628, 8.137, 13.962], [7.788, 0.97, 8.628], [6.238, 1.427, 8.417], [0.658, 9.84, 6.001], [8.432, 4.797, 9.795], [2.009, 0.063, 5.447], [9.736, 5.847, 12.64], [0.725, 9.852, 7.61], [7.878, 0.687, 10.208], [6.611, 10.474, 12.453], [3.978, 0.544, 7.234], [3.627, 3.347, 5.859], [8.48, 7.501, 16.085], [7.891, 2.254, 12.475], [5.976, 8.555, 7.171], [4.214, 4.76, 5.26], [7.401, 4.099, 7.37], [1.946, 5.401, 12.854], [8.504, 8.235, 11.277], [4.175, 2.071, 9.621], [6.553, 2.898, 13.156], [0.696, 5.979, 8.888], [5.852, 0.138, 13.868], [3.428, 4.118, 10.946], [0.688, 8.784, 8.968], [9.84, 6.878, 15.37], [4.566, 9.791, 5.096], [4.319, 6.324, 5.756], [6.826, 5.835, 12.204], [10.232, 7.28, 9.323], [6.855, 4.414, 23.456], [9.442, 2.66, 24.555], [4.192, 9.663, 24.547], [2.617, 4.336, 19.601], [9.444, 9.66, 24.552], [8.295, 0.914, 24.98], [5.446, 6.161, 22.972], [2.724, 6.162, 23.167], [1.608, 4.413, 23.459], [5.23, 6.028, 20.843], [3.982, 4.427, 21.309], [10.303, 2.694, 20.912], [9.441, 6.159, 24.554], [5.486, 4.416, 24.931], [9.252, 4.474, 21.244], [1.694, 6.119, 15.477], [0.235, 7.915, 24.921], [1.294, 8.055, 21.299], [1.922, 4.544, 17.625], [1.608, 7.914, 23.451], [5.173, 7.907, 13.316], [8.294, 4.413, 24.983], [1.107, 9.786, 19.246], [0.235, 4.409, 24.929], [4.043, 0.868, 21.236], [1.123, 2.676, 19.32], [2.455, 8.08, 19.386], [2.565, 0.954, 19.688], [1.309, 0.926, 21.315], [6.857, 7.908, 23.453], [1.503, 9.773, 15.833], [2.721, 2.665, 23.171], [3.795, 2.607, 19.399], [9.304, 0.829, 21.036], [6.96, 4.212, 17.718], [0.197, 2.655, 22.973], [5.055, 2.672, 20.981], [7.976, 6.159, 23.161], [9.313, 7.727, 20.605], [5.442, 2.671, 22.971], [6.858, 0.913, 23.453], [2.721, 9.664, 23.159], [10.359, 9.581, 20.837], [5.484, 0.915, 24.92], [7.872, 0.882, 19.489], [5.074, 9.578, 20.851], [8.295, 7.906, 24.98], [1.309, 4.29, 21.307], [7.97, 2.665, 23.166], [3.045, 7.917, 24.978], [6.598, 1.177, 21.09], [4.192, 2.665, 24.557], [7.049, 1.279, 17.629], [1.606, 0.913, 23.453], [4.339, 6.524, 15.666], [3.045, 0.912, 24.978], [8.803, 9.1, 16.211], [0.194, 9.664, 22.967], [5.486, 7.914, 24.924], [7.646, 8.054, 19.3], [8.033, 4.548, 19.468], [3.044, 4.416, 24.988], [4.193, 6.164, 24.557], [0.086, 6.085, 20.863], [5.444, 9.659, 22.964], [3.69, 9.786, 19.324], [4.044, 9.498, 16.419], [6.564, 4.226, 21.067], [0.2, 6.158, 22.974], [4.424, 5.319, 19.073], [0.235, 0.908, 24.927], [7.968, 9.66, 23.171], [4.849, 1.381, 16.502], [8.756, 2.689, 19.417], [1.761, 6.194, 19.696], [0.624, 6.804, 13.619], [0.875, 2.752, 17.134], [4.064, 7.738, 20.758], [3.158, 4.662, 15.154], [6.773, 6.216, 19.434], [5.908, 10.032, 17.03], [10.062, 4.104, 16.505], [10.451, 9.764, 17.201], [6.25, 2.911, 16.326], [4.387, 4.803, 13.704], [0.181, 5.855, 17.146], [9.878, 5.339, 19.048], [2.311, 1.14, 17.617], [6.501, 9.93, 15.146], [3.648, 7.358, 17.907], [10.114, 1.16, 17.175], [6.433, 9.801, 19.315], [3.033, 0.754, 15.851], [5.901, 6.14, 13.909], [8.764, 7.018, 17.647], [3.44, 6.706, 11.065], [6.593, 8.025, 21.238], [1.151, 7.835, 17.57], [7.176, 6.793, 15.431], [4.711, 4.169, 16.449], [2.229, 2.698, 15.437], [5.919, 1.756, 14.192], [5.324, 6.145, 17.443], [8.458, 6.253, 11.249], [2.733, 7.941, 16.119], [0.348, 8.416, 12.497], [9.0, 9.701, 19.036], [6.306, 8.028, 17.616]]}, "structure_after_r2SCAN": {"cell_angstrom": [10.5, 10.5, 30.0], "elements": "Si O Si O O Si Si O Si O O O O Si O Si O O O O Si O Si O O Si Si Si O O O O Si O O Si O O O Si O O O Si O Si O O O O O O O Si Si O O O O O O O Si Si Si O Si O O Si O O Hf Hf Hf Hf Hf O O O Hf Hf O Hf Hf O O O O O O Hf O O O O O O Hf Hf O Hf O O O O O O Hf O O O Hf O Hf O Hf Hf O O O O O Hf O Hf O O O O O Hf Hf O Hf Hf O O O O O O O O O O O Zr Zr O Zr O Zr O Zr Zr O Zr O O O O O O Zr Zr O O O O O O O O Zr Zr Zr O O O", "tags": "111100101001000000000101111000010101001010100010101100110001111111110011222122222111221121121212111112121112121222121121221212121221122121112122111111111111111111111111111111111111", "positions_angstrom": [[7.207, 4.773, 8.841], [4.383, 10.526, 13.633], [8.072, 0.884, 11.785], [9.48, 0.241, 12.223], [0.617, 8.298, 5.504], [5.634, 7.336, 8.184], [4.825, 3.335, 10.484], [6.863, 6.361, 8.634], [9.9, 9.339, 11.502], [8.092, 10.269, 7.58], [0.619, 5.64, 5.639], [4.897, 8.044, 9.421], [3.835, 1.949, 5.013], [0.667, 4.243, 6.469], [4.625, 6.351, 7.358], [8.202, 0.136, 5.985], [4.425, 3.103, 7.255], [7.179, 9.641, 5.174], [0.771, 4.534, 8.068], [8.822, 2.155, 8.214], [4.677, 1.736, 8.093], [5.939, 4.098, 9.585], [8.435, 2.931, 6.847], [2.268, 8.556, 9.402], [5.544, 2.95, 11.885], [2.636, 5.446, 11.324], [4.02, 9.004, 12.961], [1.352, 7.004, 6.1], [7.817, 1.752, 5.863], [5.42, 7.312, 5.012], [9.778, 3.491, 6.147], [10.54, 9.74, 10.055], [3.579, 0.453, 5.656], [6.893, 4.168, 14.18], [2.006, 3.444, 6.037], [3.554, 8.216, 10.303], [9.753, 10.49, 5.505], [1.272, 7.04, 7.733], [1.414, 5.568, 10.252], [5.799, 8.831, 5.578], [3.716, 9.374, 11.412], [2.869, 7.014, 5.551], [2.796, 8.307, 13.745], [7.788, 0.97, 8.628], [6.238, 1.427, 8.417], [0.658, 9.84, 6.001], [8.573, 4.883, 9.68], [2.009, 0.063, 5.447], [9.828, 5.984, 12.424], [0.725, 9.852, 7.61], [7.93, 0.693, 10.192], [6.834, 10.573, 12.48], [3.978, 0.544, 7.234], [3.627, 3.347, 5.859], [8.569, 7.707, 15.823], [8.012, 2.426, 12.319], [5.976, 8.555, 7.171], [4.214, 4.76, 5.26], [7.401, 4.099, 7.37], [2.003, 5.382, 12.818], [8.586, 8.434, 11.268], [4.189, 2.09, 9.62], [6.681, 3.031, 13.039], [0.715, 5.972, 8.886], [6.025, 0.269, 13.851], [3.547, 4.23, 10.852], [0.722, 8.8, 8.944], [9.894, 7.001, 15.12], [4.566, 9.791, 5.096], [4.319, 6.324, 5.756], [6.913, 6.01, 11.963], [10.252, 7.283, 9.349], [6.955, 4.628, 23.155], [9.542, 2.875, 24.254], [4.292, 9.877, 24.246], [2.718, 4.553, 19.302], [9.544, 9.875, 24.251], [8.396, 1.128, 24.679], [5.546, 6.376, 22.671], [2.824, 6.377, 22.866], [1.708, 4.628, 23.158], [5.329, 6.245, 20.549], [4.082, 4.631, 21.02], [10.406, 2.918, 20.619], [9.542, 6.374, 24.253], [5.586, 4.631, 24.63], [9.354, 4.694, 20.972], [1.775, 6.319, 15.262], [0.336, 8.13, 24.62], [1.406, 8.272, 21.002], [1.996, 4.733, 17.352], [1.709, 8.128, 23.15], [5.366, 8.157, 13.125], [8.394, 4.628, 24.682], [1.241, 10.004, 18.966], [0.335, 4.623, 24.628], [4.141, 1.079, 20.919], [1.226, 2.874, 19.031], [2.564, 8.295, 19.085], [2.664, 1.169, 19.365], [1.429, 1.135, 21.016], [6.958, 8.123, 23.152], [1.56, 9.983, 15.495], [2.821, 2.88, 22.87], [3.894, 2.824, 19.087], [9.423, 1.048, 20.763], [7.011, 4.451, 17.474], [0.297, 2.87, 22.672], [5.149, 2.883, 20.684], [8.076, 6.374, 22.86], [9.423, 7.946, 20.33], [5.543, 2.886, 22.67], [6.959, 1.128, 23.152], [2.821, 9.878, 22.858], [10.479, 9.802, 20.542], [5.585, 1.129, 24.619], [7.998, 1.102, 19.227], [5.175, 9.789, 20.573], [8.395, 8.121, 24.679], [1.414, 4.506, 21.004], [8.071, 2.88, 22.865], [3.145, 8.132, 24.677], [6.71, 1.397, 20.825], [4.292, 2.879, 24.256], [7.009, 1.53, 17.475], [1.706, 1.128, 23.152], [4.431, 6.724, 15.393], [3.145, 1.126, 24.678], [8.993, 9.279, 15.867], [0.294, 9.879, 22.666], [5.586, 8.128, 24.623], [7.759, 8.268, 19.022], [8.114, 4.755, 19.197], [3.145, 4.631, 24.687], [4.294, 6.378, 24.256], [0.18, 6.304, 20.57], [5.544, 9.874, 22.663], [3.87, 10.02, 18.954], [4.036, 9.718, 16.176], [6.661, 4.435, 20.785], [0.301, 6.373, 22.673], [4.526, 5.538, 18.794], [0.335, 1.123, 24.626], [8.068, 9.875, 22.87], [4.834, 1.599, 16.276], [8.87, 2.908, 19.135], [1.849, 6.414, 19.385], [0.686, 6.906, 13.448], [0.94, 2.958, 16.841], [4.16, 7.965, 20.459], [3.219, 4.863, 14.857], [6.894, 6.432, 19.187], [5.793, 10.266, 17.003], [10.143, 4.331, 16.248], [10.564, 10.003, 16.898], [6.275, 3.098, 16.13], [4.495, 5.02, 13.434], [0.267, 6.065, 16.907], [9.957, 5.555, 18.779], [2.33, 1.315, 17.302], [6.547, 10.068, 15.179], [3.733, 7.552, 17.625], [10.148, 1.395, 16.922], [6.566, 10.016, 19.091], [3.064, 0.957, 15.516], [6.0, 6.328, 13.676], [8.849, 7.255, 17.392], [3.419, 6.845, 11.147], [6.68, 8.232, 20.964], [1.227, 8.072, 17.294], [7.24, 6.986, 15.239], [4.769, 4.38, 16.176], [2.299, 2.916, 15.157], [6.186, 1.89, 14.15], [5.433, 6.35, 17.152], [8.564, 6.452, 11.045], [2.813, 8.137, 15.854], [0.479, 8.568, 12.415], [9.116, 9.917, 18.753], [6.359, 8.25, 17.414]]}, "run_times": ["melt and quench of 2 cells with the learned potential PET-MAD, 64 runs (180 atoms): 3,702 to 5,894 s each on 4 vCPUs (AMD EPYC, Intel Xeon).", "r²SCAN relaxation, 128 runs (180 atoms): 91 to 1,520 s each on 16 vCPUs (AMD EPYC, Intel Xeon).", "HSE06 single point, 4 runs (180 atoms): 464 to 622 s each on 16 vCPUs (AMD EPYC)."]}